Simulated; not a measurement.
{"material": "amorphous Ga₀.₇Ta₀.₃O₁.₈ on InP", "family": "amorphous insulators on silicon, germanium and other cubic channels", "design": {"channel": "InP", "host": "Ga", "guest": "Ta", "share": 0.3, "nitrogen": 0}, "what": "one periodic stack of amorphous Ga₀.₇Ta₀.₃O₁.₈ and InP(001), with two interfaces", "formula": "Ga39In48Ta17O113P40", "method": "A stack is periodic, with two abrupt interfaces on InP(001), and has no native oxide, interlayer, hydrogen or fixed charge. Both of the channel's faces end in In. The insulator has just enough extra anions to take the electrons of the faces' cut bonds. The insulator was melted and quenched between the faces by the learned potential PET-MAD, with every mass set to 25 u, under restraints that keep the channel whole, its back bonds free of anions, the anions apart and the film unpolarised. Then r²SCAN relaxed it for up to about eight steps at one k-point, with the channel's inner planes held, and lined up the two sides by the potentials at their atoms. The insulator's edges are medians over 6 cells of the glass alone, which PET-MAD quenched and r²SCAN relaxed. They are from PBE0 with 1/ε∞ of exact exchange, in one snapshot of PET-MAD's zero-point and 300 K vibrations. The channel's edges are HSE06's at r²SCAN's lattice, with the valence edge raised as spin–orbit coupling raises r²SCAN's. The code is our DFT code, but for the channel's lattice and spin–orbit shift and the glass's ε∞, which are VASP's.", "check_against_measurements": {"summary": "This method failed its check, against internal photoemission from one group on 12 channels and photoemission from seven groups on silicon. Between channels, a change in the insulator's conduction edge over the channel's valence edge was 0.68 eV off (root mean square), where 0.5 was allowed and predicting no change gives 0.70. A change of insulator was 0.69 eV off for electrons, against 0.64, and 0.87 for holes, against 0.92. Without silica, both were about twice as far off as predicting no change. Against internal photoemission, the conduction edges of insulators other than silica lay 0.5 eV too low on silicon, on average, and 0.5 eV too high on germanium. Barriers for holes were 0.7 eV too high on average, and Al₂O₃'s and HfO₂'s on silicon 0.9 to 2.3 eV too high. Nine of the alloy channels weren't compared, SiGe among them. The channel's gap, which the barrier for electrons subtracts, is unchecked, as are the density, the permittivity and the bonds.", "properties": {}}, "caveats": ["The potential feels no long-range field, and it sets where the ions near the interface end up, and so the interface's dipole. Melting eight pairs again in r²SCAN moved their mean barriers by up to 0.7 eV, and the standard errors leave that out.", "A stack has a gap if r²SCAN gives it over 0.3 eV at its one k-point. The others are averaged in, and the mean is unsound if they are the majority.", "By our own rule, a cell is partly crystallised if its cations' strongest Bragg peak is over half a perfect crystal's. Glassy ones have 0.15 to 0.4 of it, and some lie between.", "The hybrid's gaps of these glasses can miss those of real films by about 2 eV either way. Silica's is 9.9 eV against a measured 8.9 (Afanas'ev and Stesmans, 2000)."], "this_stack": {"electron_barrier_ev": 1.447, "hole_barrier_ev": 2.877, "r2scan_gap_at_one_k_point_ev": 1.605}, "mean_of_all_stacks": {"electron_barrier_ev": 1.548, "hole_barrier_ev": 2.777, "percent_with_a_gap": 100.0}, "partly_crystallised": false, "strongest_bragg_peak_of_the_cations": 0.211, "mean_atom_of_the_channel_faces": {"bonds_to_insulator_anions": 2.438, "bonds_to_insulator_cations": 0.312, "bonds_along_the_face": 0.0, "share_with_under_four_bonds": 0.0}, "largest_force_left_ev_angstrom": 0.097, "quench_ps": 13.8, "structure_from_learned_potential": {"lattice_angstrom": [[11.81, 0.0, 0.0], [0.0, 11.81, 0.0], [0.0, 0.0, 33.903]], "sites_fractional": [["In", 0.0001, 0.9961, 0.4273], ["In", 0.2632, 0.2527, 0.4291], ["In", 0.0071, 0.4735, 0.4485], ["In", 0.2842, 0.7799, 0.4319], ["In", 0.5214, 0.0073, 0.4286], ["In", 0.7339, 0.2625, 0.4374], ["In", 0.5117, 0.5242, 0.4516], ["In", 0.7741, 0.7435, 0.429], ["P", 0.1271, 0.3795, 0.3942], ["P", 0.3888, 0.1291, 0.3879], ["P", 0.1354, 0.8766, 0.3881], ["P", 0.39, 0.6274, 0.3943], ["P", 0.6204, 0.3947, 0.3942], ["P", 0.8694, 0.1349, 0.3936], ["P", 0.6376, 0.8673, 0.3902], ["P", 0.8989, 0.6105, 0.3907], ["In", 0.0006, 0.2519, 0.3495], ["In", 0.2559, 0.0063, 0.347], ["In", 0.0036, 0.75, 0.3479], ["In", 0.2559, 0.5082, 0.3502], ["In", 0.5109, 0.2639, 0.3483], ["In", 0.7543, 0.0051, 0.3483], ["In", 0.5035, 0.7498, 0.3475], ["In", 0.7552, 0.5029, 0.3494], ["P", 0.125, 0.125, 0.3048], ["P", 0.375, 0.375, 0.3048], ["P", 0.125, 0.625, 0.3048], ["P", 0.375, 0.875, 0.3048], ["P", 0.625, 0.125, 0.3048], ["P", 0.875, 0.375, 0.3048], ["P", 0.625, 0.625, 0.3048], ["P", 0.875, 0.875, 0.3048], ["In", 0.0, 0.0, 0.2613], ["In", 0.25, 0.25, 0.2613], ["In", 0.0, 0.5, 0.2613], ["In", 0.25, 0.75, 0.2613], ["In", 0.5, 0.0, 0.2613], ["In", 0.75, 0.25, 0.2613], ["In", 0.5, 0.5, 0.2613], ["In", 0.75, 0.75, 0.2613], ["P", 0.125, 0.375, 0.2177], ["P", 0.375, 0.125, 0.2177], ["P", 0.125, 0.875, 0.2177], ["P", 0.375, 0.625, 0.2177], ["P", 0.625, 0.375, 0.2177], ["P", 0.875, 0.125, 0.2177], ["P", 0.625, 0.875, 0.2177], ["P", 0.875, 0.625, 0.2177], ["In", 0.0, 0.25, 0.1742], ["In", 0.25, 0.0, 0.1742], ["In", 0.0, 0.75, 0.1742], ["In", 0.25, 0.5, 0.1742], ["In", 0.5, 0.25, 0.1742], ["In", 0.75, 0.0, 0.1742], ["In", 0.5, 0.75, 0.1742], ["In", 0.75, 0.5, 0.1742], ["P", 0.125, 0.125, 0.1306], ["P", 0.375, 0.375, 0.1306], ["P", 0.125, 0.625, 0.1306], ["P", 0.375, 0.875, 0.1306], ["P", 0.625, 0.125, 0.1306], ["P", 0.875, 0.375, 0.1306], ["P", 0.625, 0.625, 0.1306], ["P", 0.875, 0.875, 0.1306], ["In", 0.0061, 0.9909, 0.0855], ["In", 0.2581, 0.2456, 0.0862], ["In", 0.0048, 0.4963, 0.0864], ["In", 0.2483, 0.7497, 0.0863], ["In", 0.4989, 0.002, 0.087], ["In", 0.7499, 0.2502, 0.0889], ["In", 0.5048, 0.4975, 0.0844], ["In", 0.7512, 0.7477, 0.0864], ["P", 0.1331, 0.3689, 0.0442], ["P", 0.3876, 0.1291, 0.0386], ["P", 0.1213, 0.8599, 0.0364], ["P", 0.3793, 0.6353, 0.0439], ["P", 0.6265, 0.3585, 0.0427], ["P", 0.8832, 0.1295, 0.048], ["P", 0.6203, 0.8731, 0.0447], ["P", 0.8786, 0.6218, 0.0431], ["In", 0.0033, 0.2509, 0.0], ["In", 0.2518, 0.002, 0.0008], ["In", 0.0145, 0.7019, 0.9905], ["In", 0.2562, 0.5008, 0.0027], ["In", 0.5262, 0.2237, 0.9861], ["In", 0.7469, 0.0124, 0.0092], ["In", 0.4795, 0.7795, 0.9947], ["In", 0.7691, 0.4745, 0.0029], ["O", 0.9207, 0.6997, 0.7141], ["Ga", 0.6153, 0.3609, 0.8979], ["Ga", 0.4413, 0.5041, 0.5639], ["Ga", 0.0997, 0.342, 0.6844], ["O", 0.9397, 0.7385, 0.8534], ["O", 0.2016, 0.9843, 0.8441], ["Ta", 0.5676, 0.9582, 0.8275], ["O", 0.8427, 0.9844, 0.6966], ["O", 0.5027, 0.6864, 0.6576], ["Ta", 0.4942, 0.9769, 0.7187], ["O", 0.1146, 0.1184, 0.4496], ["O", 0.9304, 0.6053, 0.4849], ["Ga", 0.2939, 0.3045, 0.8136], ["Ga", 0.44, 0.7395, 0.5232], ["O", 0.1406, 0.3531, 0.8329], ["O", 0.4708, 0.1051, 0.5034], ["O", 0.4222, 0.0535, 0.8468], ["Ta", 0.5129, 0.5285, 0.9473], ["O", 0.9167, 0.8446, 0.4546], ["O", 0.3224, 0.8417, 0.5312], ["O", 0.8439, 0.3988, 0.4629], ["O", 0.7359, 0.9265, 0.8201], ["O", 0.2507, 0.3037, 0.6748], ["Ta", 0.163, 0.3726, 0.5451], ["O", 0.5925, 0.8521, 0.5983], ["Ga", 0.4799, 0.7187, 0.7721], ["Ta", 0.131, 0.2958, 0.8879], ["O", 0.2598, 0.1674, 0.7895], ["Ga", 0.6795, 0.377, 0.714], ["Ga", 0.0043, 0.7448, 0.4838], ["O", 0.1476, 0.4692, 0.494], ["O", 0.9204, 0.2224, 0.5832], ["O", 0.1234, 0.1094, 0.9794], ["O", 0.9389, 0.9809, 0.8345], ["O", 0.2423, 0.9258, 0.7673], ["O", 0.6523, 0.2832, 0.7563], ["Ta", 0.0765, 0.4271, 0.7831], ["O", 0.7995, 0.7145, 0.7851], ["O", 0.1591, 0.8571, 0.5936], ["O", 0.917, 0.4001, 0.9769], ["Ta", 0.8816, 0.8288, 0.8154], ["O", 0.5837, 0.458, 0.5868], ["O", 0.1716, 0.7153, 0.7198], ["O", 0.7011, 0.6492, 0.6201], ["Ta", 0.7229, 0.9105, 0.9208], ["O", 0.9402, 0.623, 0.9374], ["Ta", 0.6281, 0.7752, 0.6444], ["O", 0.7644, 0.3148, 0.9052], ["Ga", 0.0269, 0.06, 0.9415], ["Ga", 0.1533, 0.1432, 0.5002], ["O", 0.5362, 0.8605, 0.5129], ["Ga", 0.4707, 0.9672, 0.9318], ["O", 0.2312, 0.2881, 0.5865], ["O", 0.5996, 0.6483, 0.7477], ["O", 0.7488, 0.2111, 0.5342], ["Ga", 0.0156, 0.477, 0.9434], ["O", 0.0757, 0.2561, 0.5246], ["Ga", 0.2313, 0.6011, 0.501], ["O", 0.4653, 1.0, 0.7801], ["O", 0.6665, 0.0888, 0.4531], ["O", 0.4345, 0.1182, 0.9335], ["O", 0.7638, 0.7488, 0.5495], ["O", 0.7706, 0.0475, 0.8945], ["O", 0.9907, 0.3919, 0.8901], ["O", 0.6745, 0.1285, 0.9679], ["O", 0.3813, 0.4829, 0.6178], ["O", 0.4113, 0.3652, 0.4534], ["O", 0.2937, 0.2624, 0.8711], ["O", 0.9344, 0.4117, 0.8082], ["Ta", 0.7745, 0.1085, 0.7211], ["O", 0.5153, 0.6449, 0.5573], ["Ta", 0.3024, 0.0249, 0.8043], ["Ga", 0.3189, 0.3366, 0.6256], ["Ta", 0.5977, 0.2698, 0.8092], ["O", 0.5617, 0.9127, 0.6752], ["O", 0.2827, 0.2345, 0.4923], ["Ga", 0.4602, 0.5412, 0.6636], ["Ga", 0.9917, 0.5196, 0.6187], ["O", 0.3676, 0.904, 0.9666], ["O", 0.5499, 0.2464, 0.8697], ["O", 0.5113, 0.2713, 0.5565], ["O", 0.0538, 0.3556, 0.7356], ["Ga", 0.8935, 0.7969, 0.579], ["O", 0.4482, 0.3138, 0.8053], ["Ga", 0.1433, 0.6952, 0.5872], ["Ga", 0.7895, 0.5311, 0.4869], ["O", 0.3888, 0.4478, 0.9699], ["O", 0.1454, 0.3592, 0.9372], ["O", 0.4552, 0.6751, 0.9472], ["Ta", 0.6533, 0.3433, 0.5453], ["Ga", 0.8135, 0.0838, 0.8257], ["Ga", 0.8787, 0.8229, 0.6839], ["O", 0.4124, 0.1047, 0.7058], ["O", 0.9174, 0.1638, 0.9521], ["O", 0.4494, 0.3682, 0.7269], ["O", 0.2678, 0.9143, 0.6792], ["O", 0.9962, 0.2508, 0.6612], ["O", 0.5303, 0.812, 0.8124], ["Ga", 0.8204, 0.0988, 0.5687], ["O", 0.7635, 0.2509, 0.6887], ["Ga", 0.8607, 0.6584, 0.893], ["Ta", 0.4337, 0.2974, 0.5042], ["O", 0.5654, 0.9395, 0.8842], ["Ga", 0.2707, 0.8378, 0.7249], ["O", 0.1547, 0.7064, 0.469], ["O", 0.8725, 0.4305, 0.6283], ["Ga", 0.1618, 0.8587, 0.6478], ["Ta", 0.8635, 0.2695, 0.6307], ["Ga", 0.7778, 0.1747, 0.9284], ["Ga", 0.3934, 0.2562, 0.6973], ["Ga", 0.0648, 0.9954, 0.8661], ["O", 0.8642, 0.2185, 0.8441], ["Ga", 0.6359, 0.1126, 0.5058], ["O", 0.0787, 0.1477, 0.8907], ["O", 0.7088, 0.0097, 0.5401], ["O", 0.606, 0.2762, 0.4897], ["O", 0.3816, 0.6394, 0.485], ["O", 0.5468, 0.4995, 0.8941], ["O", 0.4535, 0.2699, 0.644], ["O", 0.3814, 0.6074, 0.779], ["Ga", 0.1977, 0.6025, 0.6806], ["Ta", 0.8509, 0.3775, 0.8556], ["Ga", 0.9004, 0.9797, 0.6327], ["O", 0.0722, 0.4605, 0.5765], ["O", 0.7425, 0.4929, 0.538], ["Ta", 0.751, 0.6503, 0.737], ["O", 0.2218, 0.0219, 0.5222], ["Ga", 0.0402, 0.7098, 0.7491], ["O", 0.9869, 0.6694, 0.5981], ["O", 0.9962, 0.8314, 0.7778], ["O", 0.5295, 0.448, 0.5132], ["Ga", 0.1709, 0.8881, 0.5417], ["O", 0.1209, 0.5701, 0.972], ["O", 0.4275, 0.8252, 0.7336], ["O", 0.6919, 0.3773, 0.8322], ["O", 0.0921, 0.4939, 0.6634], ["O", 0.333, 0.5429, 0.6967], ["O", 0.6456, 0.1144, 0.8169], ["O", 0.6778, 0.6173, 0.4629], ["O", 0.8043, 0.0994, 0.6271], ["O", 0.38, 0.9191, 0.4543], ["O", 0.0127, 0.8966, 0.6606], ["O", 0.6358, 0.045, 0.733], ["O", 0.6481, 0.5661, 0.9737], ["Ga", 0.3669, 0.4833, 0.7491], ["O", 0.7271, 0.7595, 0.6948], ["O", 0.5738, 0.3512, 0.9502], ["O", 0.7712, 0.4965, 0.7275], ["Ga", 0.6532, 0.8672, 0.5493], ["O", 0.7023, 0.2912, 0.6028], ["O", 0.5934, 0.8949, 0.9553], ["Ga", 0.3853, 0.9705, 0.5065], ["O", 0.2416, 0.627, 0.5541], ["O", 0.0676, 0.5796, 0.7752], ["O", 0.7579, 0.7758, 0.8972], ["Ga", 0.5809, 0.3512, 0.6288], ["O", 0.9181, 0.9619, 0.5772], ["O", 0.0392, 0.8012, 0.5331], ["O", 0.0389, 0.9327, 0.914], ["O", 0.5934, 0.4452, 0.6723], ["O", 0.8412, 0.1124, 0.7689], ["Ga", 0.6732, 0.6089, 0.5699], ["O", 0.192, 0.6995, 0.6398], ["O", 0.2474, 0.4119, 0.7751], ["O", 0.8183, 0.8375, 0.6314], ["O", 0.822, 0.9183, 0.9631], ["O", 0.8154, 0.5273, 0.8716], ["Ga", 0.4201, 0.1745, 0.8836], ["O", 0.3349, 0.4141, 0.5353]]}, "structure_after_r2scan": {"lattice_angstrom": [[11.81, 0.0, 0.0], [0.0, 11.81, 0.0], [0.0, 0.0, 33.903]], "sites_fractional": [["In", 0.9922, 0.9897, 0.4257], ["In", 0.2474, 0.2506, 0.4283], ["In", 0.9908, 0.4812, 0.4472], ["In", 0.2725, 0.767, 0.4354], ["In", 0.5039, 0.002, 0.4293], ["In", 0.7296, 0.2555, 0.4377], ["In", 0.5049, 0.5127, 0.4486], ["In", 0.7611, 0.7396, 0.4303], ["P", 0.1162, 0.3825, 0.3941], ["P", 0.3784, 0.1283, 0.3884], ["P", 0.1318, 0.8703, 0.3891], ["P", 0.3842, 0.6237, 0.3953], ["P", 0.6162, 0.3868, 0.3944], ["P", 0.8634, 0.131, 0.3934], ["P", 0.6279, 0.8665, 0.3916], ["P", 0.8882, 0.6112, 0.391], ["In", 0.9974, 0.2493, 0.3496], ["In", 0.2506, 0.0012, 0.3473], ["In", 0.0001, 0.7464, 0.3481], ["In", 0.252, 0.5039, 0.3504], ["In", 0.5053, 0.2581, 0.3484], ["In", 0.7485, 0.0001, 0.3485], ["In", 0.4988, 0.7456, 0.348], ["In", 0.7495, 0.4979, 0.3495], ["P", 0.125, 0.125, 0.3048], ["P", 0.375, 0.375, 0.3048], ["P", 0.125, 0.625, 0.3048], ["P", 0.375, 0.875, 0.3048], ["P", 0.625, 0.125, 0.3048], ["P", 0.875, 0.375, 0.3048], ["P", 0.625, 0.625, 0.3048], ["P", 0.875, 0.875, 0.3048], ["In", 0.0, 0.0, 0.2613], ["In", 0.25, 0.25, 0.2613], ["In", 0.0, 0.5, 0.2613], ["In", 0.25, 0.75, 0.2613], ["In", 0.5, 0.0, 0.2613], ["In", 0.75, 0.25, 0.2613], ["In", 0.5, 0.5, 0.2613], ["In", 0.75, 0.75, 0.2613], ["P", 0.125, 0.375, 0.2177], ["P", 0.375, 0.125, 0.2177], ["P", 0.125, 0.875, 0.2177], ["P", 0.375, 0.625, 0.2177], ["P", 0.625, 0.375, 0.2177], ["P", 0.875, 0.125, 0.2177], ["P", 0.625, 0.875, 0.2177], ["P", 0.875, 0.625, 0.2177], ["In", 0.0, 0.25, 0.1742], ["In", 0.25, 0.0, 0.1742], ["In", 0.0, 0.75, 0.1742], ["In", 0.25, 0.5, 0.1742], ["In", 0.5, 0.25, 0.1742], ["In", 0.75, 0.0, 0.1742], ["In", 0.5, 0.75, 0.1742], ["In", 0.75, 0.5, 0.1742], ["P", 0.125, 0.125, 0.1306], ["P", 0.375, 0.375, 0.1306], ["P", 0.125, 0.625, 0.1306], ["P", 0.375, 0.875, 0.1306], ["P", 0.625, 0.125, 0.1306], ["P", 0.875, 0.375, 0.1306], ["P", 0.625, 0.625, 0.1306], ["P", 0.875, 0.875, 0.1306], ["In", 0.0025, 0.9951, 0.0864], ["In", 0.2532, 0.2494, 0.0865], ["In", 0.0001, 0.5007, 0.0862], ["In", 0.2441, 0.7546, 0.0868], ["In", 0.4958, 0.004, 0.0872], ["In", 0.7468, 0.2523, 0.0891], ["In", 0.5023, 0.4999, 0.0854], ["In", 0.7456, 0.7531, 0.0872], ["P", 0.1261, 0.3709, 0.0436], ["P", 0.3799, 0.1305, 0.0391], ["P", 0.1143, 0.8673, 0.0369], ["P", 0.3796, 0.6418, 0.0454], ["P", 0.6199, 0.3605, 0.043], ["P", 0.8764, 0.129, 0.0478], ["P", 0.6138, 0.8739, 0.0443], ["P", 0.8691, 0.6277, 0.0435], ["In", 0.9891, 0.2529, 0.0004], ["In", 0.2404, 0.0099, 0.0004], ["In", 0.9964, 0.7232, 0.992], ["In", 0.2471, 0.5149, 0.0076], ["In", 0.5164, 0.2283, 0.9893], ["In", 0.7368, 0.0155, 0.0087], ["In", 0.4686, 0.7855, 0.9947], ["In", 0.7592, 0.4801, 0.0042], ["O", 0.8828, 0.6972, 0.7176], ["Ga", 0.5782, 0.3547, 0.8975], ["Ga", 0.4153, 0.4978, 0.5663], ["Ga", 0.0734, 0.3405, 0.6812], ["O", 0.9197, 0.7277, 0.854], ["O", 0.1716, 0.9673, 0.8433], ["Ta", 0.5339, 0.9503, 0.8276], ["O", 0.8075, 0.979, 0.7043], ["O", 0.4935, 0.6549, 0.6585], ["Ta", 0.4566, 0.9727, 0.719], ["O", 0.1027, 0.1192, 0.4467], ["O", 0.9078, 0.6075, 0.4865], ["Ga", 0.2658, 0.2992, 0.8107], ["Ga", 0.4054, 0.7399, 0.5267], ["O", 0.1146, 0.3547, 0.8302], ["O", 0.4442, 0.1094, 0.5032], ["O", 0.3897, 0.0437, 0.8461], ["Ta", 0.4972, 0.5394, 0.9441], ["O", 0.9023, 0.8457, 0.4548], ["O", 0.3045, 0.8542, 0.5391], ["O", 0.8306, 0.3963, 0.4635], ["O", 0.7043, 0.9195, 0.8219], ["O", 0.224, 0.2993, 0.6723], ["Ta", 0.1343, 0.3664, 0.5429], ["O", 0.5639, 0.8404, 0.6005], ["Ga", 0.4456, 0.7118, 0.7728], ["Ta", 0.1017, 0.2989, 0.8849], ["O", 0.2238, 0.1588, 0.7902], ["Ga", 0.6705, 0.3658, 0.7118], ["Ga", 0.9869, 0.7442, 0.4836], ["O", 0.1235, 0.4658, 0.494], ["O", 0.8944, 0.1932, 0.5833], ["O", 0.1116, 0.1187, 0.9787], ["O", 0.9083, 0.9713, 0.8383], ["O", 0.2085, 0.9207, 0.7653], ["O", 0.6264, 0.2618, 0.7509], ["Ta", 0.0438, 0.4209, 0.7807], ["O", 0.7661, 0.7073, 0.7888], ["O", 0.1109, 0.8776, 0.5946], ["O", 0.9082, 0.4054, 0.9788], ["Ta", 0.8536, 0.8195, 0.818], ["O", 0.5628, 0.4576, 0.5877], ["O", 0.1314, 0.7139, 0.7173], ["O", 0.6949, 0.6556, 0.6167], ["Ta", 0.7037, 0.9057, 0.9213], ["O", 0.9287, 0.6265, 0.9383], ["Ta", 0.5964, 0.769, 0.6481], ["O", 0.7283, 0.3124, 0.9036], ["Ga", 0.0152, 0.0692, 0.9405], ["Ga", 0.1294, 0.1453, 0.4979], ["O", 0.5054, 0.8562, 0.5129], ["Ga", 0.4487, 0.9652, 0.9303], ["O", 0.2041, 0.2789, 0.584], ["O", 0.5654, 0.6315, 0.7525], ["O", 0.7245, 0.2056, 0.5335], ["Ga", 0.0118, 0.4943, 0.9519], ["O", 0.0445, 0.2514, 0.5228], ["Ga", 0.1987, 0.6024, 0.503], ["O", 0.429, 0.9909, 0.7795], ["O", 0.6476, 0.0895, 0.4538], ["O", 0.4096, 0.1143, 0.9307], ["O", 0.7162, 0.7382, 0.5472], ["O", 0.7434, 0.0452, 0.8955], ["O", 0.9543, 0.3503, 0.8813], ["O", 0.6633, 0.1384, 0.9703], ["O", 0.3595, 0.4689, 0.62], ["O", 0.3932, 0.3634, 0.4536], ["O", 0.269, 0.2619, 0.8671], ["O", 0.9018, 0.3985, 0.8045], ["Ta", 0.7381, 0.1056, 0.7253], ["O", 0.4787, 0.6418, 0.5602], ["Ta", 0.2682, 0.0159, 0.8035], ["Ga", 0.2942, 0.3239, 0.6225], ["Ta", 0.5668, 0.2611, 0.8056], ["O", 0.5224, 0.9022, 0.6753], ["O", 0.2541, 0.2442, 0.4934], ["Ga", 0.4323, 0.5134, 0.6698], ["Ga", 0.9594, 0.5108, 0.6154], ["O", 0.3506, 0.9041, 0.9672], ["O", 0.5144, 0.2489, 0.8647], ["O", 0.4841, 0.2772, 0.5582], ["O", 0.0229, 0.3569, 0.7317], ["Ga", 0.812, 0.7601, 0.5917], ["O", 0.4187, 0.3035, 0.7962], ["Ga", 0.0872, 0.7128, 0.5812], ["Ga", 0.7727, 0.5262, 0.488], ["O", 0.3614, 0.4835, 0.9651], ["O", 0.115, 0.3867, 0.9306], ["O", 0.464, 0.6935, 0.9435], ["Ta", 0.6309, 0.3401, 0.545], ["Ga", 0.7778, 0.0693, 0.8286], ["Ga", 0.8418, 0.8279, 0.6916], ["O", 0.3834, 0.109, 0.7081], ["O", 0.8995, 0.1669, 0.9512], ["O", 0.4117, 0.3951, 0.7159], ["O", 0.2383, 0.9071, 0.6787], ["O", 0.9781, 0.2416, 0.6579], ["O", 0.4961, 0.8045, 0.8127], ["Ga", 0.7814, 0.0836, 0.5698], ["O", 0.7523, 0.2409, 0.6884], ["Ga", 0.8412, 0.6495, 0.8941], ["Ta", 0.4075, 0.301, 0.505], ["O", 0.5379, 0.9309, 0.8838], ["Ga", 0.2387, 0.8278, 0.7241], ["O", 0.1248, 0.6881, 0.4637], ["O", 0.8465, 0.4143, 0.6266], ["Ga", 0.1246, 0.8617, 0.6479], ["Ta", 0.8416, 0.2532, 0.6301], ["Ga", 0.759, 0.1762, 0.9277], ["Ga", 0.366, 0.2574, 0.6952], ["Ga", 0.0393, 0.9878, 0.8677], ["O", 0.8174, 0.2088, 0.8432], ["Ga", 0.6086, 0.115, 0.5055], ["O", 0.0666, 0.143, 0.8905], ["O", 0.6621, 0.0096, 0.543], ["O", 0.5807, 0.2782, 0.4913], ["O", 0.343, 0.6537, 0.4866], ["O", 0.5281, 0.5004, 0.8915], ["O", 0.4292, 0.2596, 0.6429], ["O", 0.3371, 0.6092, 0.7789], ["Ga", 0.1591, 0.6071, 0.675], ["Ta", 0.8141, 0.3681, 0.8518], ["Ga", 0.8683, 0.9659, 0.6311], ["O", 0.0396, 0.4501, 0.5741], ["O", 0.718, 0.487, 0.5381], ["Ta", 0.7167, 0.6414, 0.741], ["O", 0.2014, 0.027, 0.52], ["Ga", 0.0078, 0.7044, 0.7499], ["O", 0.939, 0.6608, 0.5961], ["O", 0.9642, 0.8255, 0.7794], ["O", 0.5035, 0.4503, 0.5139], ["Ga", 0.1548, 0.9, 0.5444], ["O", 0.107, 0.5889, 0.9806], ["O", 0.3953, 0.8166, 0.7334], ["O", 0.6595, 0.3746, 0.8251], ["O", 0.0608, 0.4903, 0.6599], ["O", 0.2936, 0.5604, 0.695], ["O", 0.607, 0.1054, 0.8159], ["O", 0.6625, 0.6096, 0.4621], ["O", 0.7726, 0.0872, 0.6295], ["O", 0.3584, 0.918, 0.4551], ["O", 0.9748, 0.8947, 0.6632], ["O", 0.5994, 0.031, 0.7335], ["O", 0.6344, 0.5553, 0.9718], ["Ga", 0.3193, 0.4932, 0.7458], ["O", 0.6859, 0.7527, 0.7008], ["O", 0.5257, 0.3488, 0.9479], ["O", 0.7461, 0.4894, 0.7304], ["Ga", 0.6167, 0.8633, 0.5501], ["O", 0.678, 0.2805, 0.6012], ["O", 0.5769, 0.9087, 0.9562], ["Ga", 0.3635, 0.9717, 0.5068], ["O", 0.1982, 0.6326, 0.5556], ["O", 0.0392, 0.5746, 0.776], ["O", 0.7388, 0.7692, 0.8978], ["Ga", 0.5574, 0.3412, 0.6273], ["O", 0.856, 0.9302, 0.5782], ["O", 0.042, 0.7978, 0.5307], ["O", 0.019, 0.9336, 0.9172], ["O", 0.5826, 0.4276, 0.6714], ["O", 0.8057, 0.1036, 0.7725], ["Ga", 0.6366, 0.6022, 0.5696], ["O", 0.1391, 0.7053, 0.6355], ["O", 0.2165, 0.4007, 0.7705], ["O", 0.7728, 0.836, 0.641], ["O", 0.8035, 0.9116, 0.9631], ["O", 0.7981, 0.5185, 0.8717], ["Ga", 0.3894, 0.1695, 0.8813], ["O", 0.3077, 0.4164, 0.5364]]}, "definitions": "The barrier for holes is the channel's valence edge less the insulator's, and that for electrons is the insulator's conduction edge less the channel's. By our own rule, the glass's valence edge passes over one filled level for every 20 anions, which in oxides usually puts it 0.2 to 0.7 eV under the highest, and with nitrogen can put it further. Its conduction edge passes over up to as many empty levels that are spread over fewer than ten atoms.", "run_times": ["r²SCAN and HSE06 on the channel's crystal in our DFT code (8 atoms): 28 s on 16 vCPUs (AMD EPYC).", "melt, quench and vibrations of the glass with PET-MAD, 6 runs (112 atoms): 1,640 to 2,777 s each on 4 vCPUs (AMD EPYC).", "r²SCAN relaxation of the glass in our DFT code, 6 runs (112 atoms): 153 to 510 s each on 16 vCPUs (AMD EPYC, Intel Xeon).", "levels of the glass in our DFT code, once with HSE06 and twice with dielectric-dependent PBE0, 6 runs (112 atoms): 334 to 880 s each on 16 vCPUs (AMD EPYC, Intel Xeon).", "melt and quench of the insulator on the channel with PET-MAD, 10 runs (257 atoms): 969 to 1,777 s each on 16 vCPUs (AMD EPYC, Intel Xeon).", "r²SCAN relaxation of the stack in our DFT code, 10 runs (257 atoms): 211 to 493 s each on 16 vCPUs (AMD EPYC, Intel Xeon)."]}